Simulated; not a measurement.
{"formula": "BaP2O6", "space_group": "P2_1/c", "property": "band gap under pressure", "method": {"name": "r²SCAN, from cells of slightly less and more volume with the shape and atoms relaxed, at 0 K", "program": "dft", "known_error": "In our tests of r²SCAN on nine mostly stiff crystals without moments, the gap's dE/d ln V was on average 1.0 eV from the measured one and its dE/dP 7 meV per GPa, though a soft crystal's error per GPa can be many times that."}, "notes": ["The remaining notes are on the crystal's structure and ground state.", "The gap in r²SCAN is typically 20 to 30% too narrow, by our tests."], "values": {"gap_slope_with_pressure_meV_per_GPa": 68.1, "gap_slope_with_log_volume_eV": -3.9, "least_direct_gap_slope_with_log_volume_eV": -3.9, "hydrostatic_bulk_modulus_GPa": 57.3}, "structure": {"cell": {"a": 7.539, "b": 6.932, "c": 11.783, "beta": 124.72}, "sites": [["Ba", "4e", 0.1805, 0.0967, 0.3236], ["P", "4e", 0.2069, 0.7045, 0.5781], ["P", "4e", 0.4565, 0.6068, 0.3363], ["O", "4e", 0.0648, 0.6836, 0.6281], ["O", "4e", 0.1134, 0.7255, 0.9357], ["O", "4e", 0.2901, 0.0302, 0.8174], ["O", "4e", 0.3171, 0.0029, 0.1021], ["O", "4e", 0.4069, 0.6591, 0.1849], ["O", "4e", 0.4985, 0.7087, 0.9128]], "relaxed_in": "r²SCAN", "starting_structure": "a measured one from the Crystallography Open Database"}, "ground_state": {"method": "r²SCAN", "program": "dft", "energy_above_hull_meV_per_atom": 0, "band_gap_eV": 6.39, "magnetic_order": "none"}, "notes_on_the_results": {"notes": ["With 2% less and more volume (steps of 0.02 in ln V), and the shape and atoms relaxed, the pressure changes by +1.21 and −1.08 GPa, which is a bulk modulus of 57.3 GPa. Each 1% of volume changes a by 0.55%, b by 0.13% and c by 0.38%, and the angles too.", "The r²SCAN gap changes by +78 meV when squeezed and by −78 meV when stretched, so dE/d ln V is −3.90 eV and dE/dP is 68.1 meV per GPa.", "The gap stays direct, so the least direct gap has nearly the same slope."]}, "run_times": {"this_property": ["r²SCAN relaxation in a fixed cell, 9 runs (36 atoms, 72 k-points): from 24 s (2 steps) to 1.7 min (9 steps) on 16 vCPUs (AMD EPYC), summing to 7.9 min.", "r²SCAN single point with band energies, 3 runs (36 atoms, 24 k-points, bands at 38 k-points): 19 to 23 s each on 16 vCPUs (AMD EPYC), summing to 64 s.", "Together these used 2.4 vCPU-hours."]}}